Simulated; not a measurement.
{"formula": "CrB2", "space_group": "P6_3/mmc", "property": "magnetic ground state among collinear orders", "method": {"name": "r²SCAN", "program": "dft", "known_error": "On metals of V to Ni other than oxides and halides in our tests, it told rightly whether a magnet has a net moment or is an antiferromagnet in 82 of 96, made strong magnets' net moments 14% too large on average, and gave moments to 13 of 22 that have no magnetic order. Its competing phases and elements may have used one too. Put on one zero, their energies agreed within 0.13 meV per atom in nine of ten, but about one magnetic run in fifty ended in another state."}, "notes": ["The moments are spins alone, and a site's is that within a sphere whose radius is about 0.4 of its atom's shortest bond.", "r²SCAN puts the magnetic metals Cr, Fe and Co too low in energy beside many of their compounds, so one that has been made can seem unstable, most of all where that element is among its competing phases."], "caution": "Some of these results are doubtful; see the notes after them.", "values": {"magnetic_order": "antiferromagnetic", "kind_of_order_is_decided_in_this_method": false, "net_moment_μB_per_formula_unit": 0.0, "site_moments_μB": {"Cr": [0.31, -0.31]}, "list_of_orders": [{"order": "the ground state's order (spins opposed in 2/3 of the Cr–Cr pairs at 2.90 Å and 2/3 at 3.92 Å)", "energy_meV_per_magnetic_atom": -3.0}, {"order": "spins opposed in 2/3 of the Cr–Cr pairs at 2.90 Å and 1/3 at 3.92 Å", "energy_meV_per_magnetic_atom": -2.9}, {"order": "no moments", "energy_meV_per_magnetic_atom": 0}]}, "structure": {"cell": {"a": 2.904, "c": 12.737}, "sites": [["Cr", "4f", "1/3", "2/3", 0.639], ["B", "2b", 0, 0, 0.25], ["B", "2c", "1/3", "2/3", 0.25], ["B", "4f", "1/3", "2/3", 0.025]], "relaxed_in": "r²SCAN", "starting_structure": "a guess, made by putting other elements into another crystal's structure, and relaxing or resizing it with learned potentials"}, "ground_state": {"method": "r²SCAN", "program": "dft", "energy_above_hull_meV_per_atom": 11}, "notes_on_the_results": {"notes": ["By their coarse meshes of k-points, the list's energies can be several meV off.", "The crystal lies 11 meV per atom above another structure of this formula, a measured one (COD 1510641) in space group P6/mmm.", "The magnetic order is undecided, since the lowest states are too close to rank with confidence. The values are for one of them. Spins are parallel out to 2.83 Å, and opposed in 2/3 of the Cr–Cr pairs at 2.90 Å and in 2/3 at 3.92 Å. The spins form alternating (110) layers, 1.5 Å apart. DFT often gives a metal weak moments that the real one lacks, so this one's may not be real.", "This is the lowest state found from 15 collinear starts. The list's distances and energies, per Cr, are from rougher runs with fewer k-points, on the structure relaxed from parallel spins. With the two compared states relaxed and with the full k-points, this state lies 3.6 meV per Cr below the state without moments."]}}